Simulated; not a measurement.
{"formula": "PtCu3Zn4", "space_group": "Pmma", "property": "plasma frequency and Fermi velocity", "method": {"name": "r²SCAN", "program": "The DFT code and BoltzTraP2 26.3.1", "known_error": "In our tests on 28 metals, its plasma frequencies missed the measured ones by 13% in the median and were mostly too high, most of all in the magnets Fe and FeSn, at 1.7 and 2.6 times the measured."}, "notes": ["BoltzTraP2 interpolated the bands from 8041 irreducible k-points. The sums over the Fermi surface are at 300 K, without spin–orbit coupling. The plasma frequency is Drude's, unscreened. All electrons are taken to have one mean free path λ, which isn't calculated. Correlations that make electrons heavier are left out."], "structure": {"cell": {"a": 8.577, "b": 5.511, "c": 4.396}, "sites": [["Pt", "2a", 0, 0, 0], ["Cu", "2b", 0, 0.5, 0], ["Cu", "2e", 0.25, 0, 0.3898], ["Cu", "2f", 0.25, 0.5, 0.384], ["Zn", "4h", 0, 0.2568, 0.5], ["Zn", "4k", 0.25, 0.2568, 0.8902]], "relaxed_in": "r²SCAN", "starting_structure": "a calculated one from the Alexandria database"}, "values": {"plasma_frequency_eV": 6.91, "rms_fermi_velocity_1e5_m_per_s": 9.14, "resistivity_times_mean_free_path_1e-16_ohm_m2": 9.89, "lowest_plasma_frequency_eV": 6.55, "highest_plasma_frequency_eV": 7.33, "resistivity_times_mean_free_path_along_best_axis_1e-16_ohm_m2": 9.19, "resistivity_times_mean_free_path_along_worst_axis_1e-16_ohm_m2": 10.3}, "ground_state": {"method": "r²SCAN", "program": "dft", "energy_above_hull_meV_per_atom": 21, "magnetic_order": "none"}, "notes_on_the_results": {"notes": ["The plasma frequency is 7.33 eV along c, 6.82 along a and 6.55 along b, with a root mean square of 6.91. On their own k-mesh, these sums have 0.28 states per eV and atom at the Fermi level.", "The resistivity times λ is 9.19 × 10⁻¹⁶ Ω m² along c, 10.3 along a and 10.3 along b, with a harmonic mean of 9.89."]}, "run_times": {"this_property": ["r²SCAN single point with band energies, 25 runs (16 atoms, 240 k-points): from 19 s (bands at 180 k-points) to 48 s (bands at 731 k-points) on 16 vCPUs, summing to 14 min.", "BoltzTraP2, band interpolation and Boltzmann transport, 5 runs (16 atoms, 10 bands): from 9 s (72 irreducible k-points) to 73 s (2,976 irreducible k-points) on 4 vCPUs (AMD EPYC), summing to 2.2 min.", "BoltzTraP2, band interpolation and Boltzmann transport (16 atoms, 10 bands, 8,041 irreducible k-points): 7.3 min on 32 vCPUs (AMD EPYC).", "Together these used 7.7 vCPU-hours."]}}